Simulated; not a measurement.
{"formula": "CaZnNp2O8", "space_group": "Cmmm", "property": "band gap", "method": {"name": "HSE06, without phonons or spin–orbit coupling", "program": "dft", "known_error": "We have no test on such magnets, and in our tests on four magnetic dioxides of actinides HSE06 missed the measured gap by 0.3 eV on average."}, "notes": ["Whether the gap is direct is judged in the zone of the magnetic cell, which is twice as large as the crystal's primitive cell and folds its bands.", "Spin–orbit coupling, which is left out, splits a partly filled f shell, and may change this gap markedly.", "The remaining notes are on the crystal's structure and ground state.", "A partly filled 5f shell has several states in r²SCAN, and a calculation can end in one that is up to 0.1 eV per atom above the lowest, with another gap and another ranking of the magnetic orders.", "The ground state's moments on neptunium are the spins alone, without the orbital moments that spin–orbit coupling brings. The real moments on neptunium, and their order, may be quite different, or they may vanish.", "r²SCAN puts the filled 5f levels of neptunium too high and the empty ones too low, so the real gap may be much wider than r²SCAN's, as it was by 1.5 to 2 eV in our tests of three dioxides.", "r²SCAN can choose the wrong magnetic order, or give one to a crystal that really has none."], "structure": {"cell": {"a": 6.648, "b": 6.979, "c": 6.933}, "sites": [["Ca", "2a", 0, 0, 0], ["Zn", "2d", 0, 0, 0.5], ["Np", "4l", 0, 0.5, 0.2552], ["O", "4i", 0, 0.3224, 0], ["O", "4j", 0, 0.3109, 0.5], ["O", "8o", 0.2105, 0, 0.2683]], "relaxed_in": "r²SCAN", "starting_structure": "a calculated one from the Alexandria database"}, "values": {"band_gap_eV": 3.22, "gap_type": "indirect", "least_direct_gap_eV": 3.32, "band_gap_with_spin_orbit_eV": null}, "ground_state": {"method": "r²SCAN", "program": "dft", "energy_above_hull_meV_per_atom": 27, "band_gap_eV": 1.42, "band_gap_with_spin_orbit_eV": 1.14, "magnetic_order": "antiferromagnetic"}, "notes_on_the_results": {"notes": ["HSE06 with spin–orbit coupling isn't set up here for magnets. The change that the coupling makes in r²SCAN would leave a gap of 2.94 eV, but what it does to this partly filled shell there needn't hold in HSE06."]}, "run_times": {"this_property": ["HSE06 single point with band energies, 2 runs (24 atoms, 30 k-points, bands at 7 k-points, spin-polarised): 11 to 14 min each on 16 vCPUs (Intel Xeon).", "PBEsol+U single point, 2 runs (24 atoms, 12 k-points, spin-polarised): 30 to 33 s each on 4 vCPUs (Intel Xeon).", "PBEsol+U search for the lowest filling of the orbitals (24 atoms, 12 k-points, spin-polarised, light settings): 30 s on 4 vCPUs (Intel Xeon).", "Together these used 6.6 vCPU-hours."]}}